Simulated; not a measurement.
{"formula": "LuV0.5Ni0.5O3", "space_group": "Pnma", "property": "random alloy", "of": {"alloy": "LuV1-xNixO3", "x": 0.5}, "method": {"name": "r²SCAN+U (U = 2.4 eV on Ni and 1 eV on V) on a special quasirandom cell of 80 atoms, at 0 K and without the entropy of mixing; the gap is HSE06's without spin–orbit coupling, from that cell's highest filled level to its lowest empty one", "program": "The DFT code, and icet 4.0 for the arrangement", "known_error": "In our tests on 44 magnetic insulators of 3d metals, HSE06 missed the measured gap, mostly an edge of absorption, by 0.7 eV on average, and was usually too wide."}, "notes": ["The gap is that of one small arrangement, whose outermost levels may lie on a few atoms, so it can differ in a larger cell.", "HSE06 can hold up the moments of an open d shell, and open a false gap in a compound that is really a metal, or make a real gap far too wide.", "r²SCAN+U can choose the wrong magnetic order for an end member, or give one to a crystal that really has none.", "The distances are means over each shared site's 6 nearest atoms.", "The formation energy is relative to hcp Lu (ferromagnetic in r²SCAN, unlike the real metal; the moments lower that metal by about 25 meV per Lu atom), Ni's fitted energy, V's fitted energy and O₂'s fitted energy."], "caution": "Some of these results are doubtful; see the notes after them.", "structure": {"cell": {"a": 5.547, "b": 7.527, "c": 5.157}, "sites": [["Lu", "4c", 0.076, 0.25, 0.4783], [{"V": 0.5, "Ni": 0.5}, "4a", 0, 0, 0], ["O", "4c", 0.4535, 0.25, 0.622], ["O", "8d", 0.1935, 0.5614, 0.6854]], "relaxed_in": "r²SCAN+U", "starting_structure": "one between the relaxed LuVO3 and LuNiO3, both begun in the structure of LuVO3, which is a calculated one from the Materials Project"}, "values": {"band_gap_eV": 2.05, "mixing_energy_meV_per_atom": -98.6, "interaction_parameter_eV_per_shared_site": -1.972, "formation_energy_eV_per_atom": -2.965, "net_spin_moment_μB_per_atom": 0.3, "mean_sizes_of_spin_moments_in_atomic_spheres_μB": {"Ni": 1.66, "V": 0.82}, "density_g_per_cm3": 8.57, "volume_Å3_per_atom": 10.77, "volume_above_vegards_law_percent": 1.4, "mean_nearest_neighbour_distances_Å": {"V–O": 1.95, "Ni–O": 2.06}}, "ground_state": {"method": "r²SCAN+U", "program": "dft", "energy_above_hull_meV_per_atom": 52}, "notes_on_the_results": {"notes": ["Among measured and predicted phases the hull is of LuVO4 (I4_1/amd), Lu2O3 (Ia-3), NiO (Fm-3m) and Ni, and lies 151 meV per atom below the end members in this structure, from which the mixing energy is taken.", "The cell's spins were started in the ferromagnetic order that was found for LuVO3, but any on Ni as they lie in LuNiO3, with its ions' orbitals filled as in the end members. No other start was tried, so a lower state may exist, and a real alloy's spins may be disordered. The mixing energy is taken from each end member's own lowest state, which for LuNiO3 is ferromagnetic.", "The structure is the supercell's average, in LuVO3's symmetry, and the atoms lie up to 0.17 Å from its sites. A learned potential took the relaxation's first steps, and DFT finished it.", "The lowest calculated mixture of competing phases rests on the fitted energy of Ni, with which that metal's compounds are usually off by 0.1 eV for each of its atoms, and seldom by over 0.3. Alloys and other metal-rich compounds of Ni are left out in r²SCAN+U, and one of them might lower the mixture."]}, "run_times": {"this_property": ["r²SCAN+U single point, 14 runs (20 atoms): from 8 s (24 k-points, spin-polarised, light settings) to 52 s (180 k-points, spin-polarised) on 4 vCPUs, summing to 6.1 min.", "r²SCAN+U single point, 17 runs (spin-polarised): from 15 s (20 atoms, 54 k-points, light settings) to 63 s (40 atoms, 96 k-points) on 16 vCPUs (AMD EPYC), summing to 8.3 min.", "r²SCAN+U search for the lowest filling of the orbitals, 6 runs (20 atoms, 18 k-points, spin-polarised, light settings): 28 s to 14 min each on 4 vCPUs, summing to 18 min.", "r²SCAN+U relaxation (20 atoms, 90 k-points, spin-polarised, 9 steps): 2.0 min on 4 vCPUs (AMD EPYC 9R45).", "r²SCAN+U relaxation, 2 runs (spin-polarised, 4 steps): 45 s (20 atoms, 192 k-points) and 65 s (40 atoms, 3×3×3 k-mesh) on 16 vCPUs (AMD EPYC).", "r²SCAN+U single point with band energies, 3 runs (20 atoms, 192 k-points, spin-polarised): from 30 s (bands at 7 k-points) to 2.5 min (bands at 74 k-points) on 4 vCPUs, summing to 4.3 min.", "The learned potential PET-OMat, first guess at the structure, which DFT may not use (20 atoms): 9 s on 4 vCPUs (Intel Xeon).", "r²SCAN+U single point, 9 runs (20 atoms): from 16 s (24 k-points, spin-polarised, light settings) to 31 s (48 k-points, spin-polarised) on 4 vCPUs (AMD EPYC), summing to 3.6 min.", "r²SCAN+U single point, 22 runs (spin-polarised): from 9 s (20 atoms, 210 k-points, light settings) to 23 min (80 atoms, 5×5×5 k-mesh) on 16 vCPUs, summing to 33 min.", "r²SCAN+U relaxation, 10 runs (spin-polarised): from 34 s (20 atoms, 200 k-points, 6 steps) to 19 min (80 atoms, 60 k-points, 5 steps) on 16 vCPUs (AMD EPYC), summing to 27 min.", "r²SCAN+U single point with band energies, 10 runs (spin-polarised): from 31 s (20 atoms, 420 k-points, bands at 30 k-points) to 27 min (80 atoms, 5×5×5 k-mesh, bands at 63 k-points) on 16 vCPUs (AMD EPYC), summing to 1.7 h.", "The learned potential PET-OMat, relaxations of the shaken end members, with the choice of their supercell (80 atoms): 42 s on 4 vCPUs (AMD EPYC).", "icet and the learned potential PET-OMat, search for a special quasirandom structure, and its relaxation to start DFT from (80 atoms): 4.4 min on 4 vCPUs (AMD EPYC).", "r²SCAN+U relaxation, unconverged, 3 runs (80 atoms, 60 k-points, spin-polarised): from 36 min to 45 min (both of those: 6 steps) on 16 vCPUs (AMD EPYC), summing to 2.0 h.", "HSE06 single point with band energies (80 atoms, 8 k-points, bands at 1 k-point, spin-polarised): 5.9 min on 32 vCPUs (AMD EPYC).", "Together these used 85 vCPU-hours.", "Its runs, timed or not, include those on its pure end members."]}}